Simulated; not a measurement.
{"formula": "Ba3Sn2O7", "space_group": "I4/mmm", "property": "point defect", "of": {"defect": "N on O's site", "site": ["O", "8g", 0, 0.5, 0.0952]}, "method": {"name": "r²SCAN supercell at one k-point, searched from several starting structures in PBEsol, corrected for its size, and set against HSE06's band edges", "program": "VASP 6.6.1, with our DFT code for the band edges and the permittivity, and pydefect 0.10.1 for the correction", "known_error": "Twenty-four acceptors' levels were 0.26 eV from measured ones on average, and mostly too deep; formation energies were 0.5 eV off for Schottky and Frenkel pairs, nearly all in halides, and a like calculation of neutral oxygen vacancies was 0.8 eV off."}, "notes": ["N₂ and O₂ are taken as no richer than at 1000 K and 1 bar, and all else is at 0 K.", "Each charge's spin was chosen at a k-point that splits degenerate levels, and in PBEsol unless another came close there, so a higher one may be the true one. Only the nearest neighbours are listed, so longer bonds may be left out. HSE06 often makes so wide a gap too narrow, by a few tenths of an eV or, in the widest, by over 2 eV, so levels may lie further from one edge or both than is given, and one just inside the true gap may be missed. The edges' error also passes into the formation energies of charged states, and of those with a shallow or localised carrier.", "The remaining notes are on the crystal's structure and ground state.", "The gap in r²SCAN is typically 20 to 30% too narrow, by our tests."], "structure": {"cell": {"a": 4.148, "c": 21.564}, "sites": [["Ba", "2a", 0, 0, 0], ["Ba", "4e", 0, 0, 0.1853], ["Sn", "4e", 0, 0, 0.4038], ["O", "2b", 0, 0, 0.5], ["O", "4e", 0, 0, 0.3084], ["O", "8g", 0, 0.5, 0.0952]], "relaxed_in": "r²SCAN", "starting_structure": "a calculated one from the Open Quantum Materials Database"}, "values": {"host_band_gap_eV": 3.54, "stable_charges": [1, 0, -1], "transition_levels": [{"charges": "+1/0", "above_valence_band_eV": 1.24, "below_conduction_band_eV": 2.3}, {"charges": "0/-1", "above_valence_band_eV": 2.33, "below_conduction_band_eV": 1.21}], "formation_energy_with_fermi_level_at_valence_band_top_eV": {"+1": 1.66, "0": 2.9, "-1": 5.23}, "formation_energy_with_fermi_level_in_mid_gap_eV": 2.9, "growth_for_these_energies": {"favours_the_defect": "most", "chemical_potentials_from_elements_at_0_K_eV": {"N": -1.03, "O": -3.2}, "in_equilibrium_with": ["N₂ gas at 1000 K and 1 bar", "elemental Sn", "solid Ba₂SnO₄ from the Materials Project"]}, "unpaired_electrons": {"+1": 2, "0": 1, "-1": 0}, "capture_of_a_carrier": {"charge_before": -1, "captures": "hole", "zero_phonon_line_eV": 2.33, "relaxation_energy_eV": 0.87, "mean_phonon_energy_meV": 47, "huang_rhys_factor": 18.8, "classical_barrier_to_nonradiative_capture_eV": 0.6, "emission_peak_if_radiative_eV": 1.45, "emission_width_at_300_K_eV": 0.56}}, "ground_state": {"method": "r²SCAN", "program": "our DFT code", "energy_above_hull_meV_per_atom": 0, "magnetic_order": "none"}, "notes_on_the_results": {"notes": ["Charges from +1 to −1 were calculated, in a supercell of 108 atoms whose images lie 12.4 Å apart. There, at one mean-value k-point, away from Γ, VASP relaxed eleven defect structures with PBEsol, and then, with r²SCAN, the best at each charge that the defect held. A relaxation stops, often at its first step in the second functional, once it is predicted to gain under 4 meV more in the first or 8 meV in the second, and that gain is counted. One that runs out of steps may have up to 50 meV left. The size correction (after Kumagai and Oba) uses a static permittivity of 14.0 to 18.8 by axis. Of three sites it is on the one that is lowest at a charge of −1, by 0.07 and 0.28 eV in PBEsol. Its other charges were started only there, and on another site its levels may differ.", "Aligned by the mean electrostatic potential, HSE06's valence-band top lies 0.83 eV below r²SCAN's, and its conduction-band bottom 0.12 eV above r²SCAN's, whose gap is 2.59 eV with the supercell's settings. These values leave out spin–orbit coupling, which hardly changes the ground state's gap. Unless it is said below, a deep level stays put while those edges move, so its depth changes by that edge's shift.", "At a charge of −1, it has 2 Sn at 2.03 Å and 4 Ba at 2.79 to 2.90 Å, where O had 2 Sn at 2.07 Å and 4 Ba at 2.84 to 2.92 Å. At a charge of 0, with one unpaired electron and 74% of the atoms' spin on one N, it has 2 Sn at 2.10 Å and 4 Ba at 2.89 to 2.95 Å, where O had 2 Sn at 2.07 Å and 4 Ba at 2.84 to 2.92 Å. At a charge of +1, with two unpaired electrons and 69% of the atoms' spin on one N, it has 2 Sn at 2.17 Å and 4 Ba at 2.95 to 2.98 Å, where O had 2 Sn at 2.07 Å and 4 Ba at 2.84 to 2.92 Å.", "At a charge of −1 the defect can capture a hole from the valence-band top, which frees 2.33 eV. The atoms then move, by 2.5 amu^½ Å in mass-weighted distance, and give 0.87 eV to phonons, so the emission peaks at 1.45 eV. Of that relaxation, 0.31 eV is the correction for the cell's size, mostly for the ions' polarisation beyond it. The motion and its forces are only those within the cell. By the forces that set off that motion, the phonons' mean energy is 47 meV, and so the Huang–Rhys factor is 19. That makes the band 0.47 eV wide at half its height in the cold, and 0.56 eV at 300 K. The two states' parabolas cross 0.60 eV up, which is the classical barrier to capture without light. Any error in HSE06's gap passes into these energies. Stiff modes rule the phonons' mean energy, so the Huang–Rhys factor is a lower bound. The hole is taken from its band's edge, though by this method it first traps itself in this crystal, by 0.39 eV, which would lower the zero-phonon line by as much. In our tests in GaN, this method's emission peaks were 0.15 to 0.9 eV too low."]}, "run_times": {"this_property": ["Our DFT code, r²SCAN single point (12 atoms, 64 k-points): 6 s on 4 vCPUs (Intel Xeon 6975P-C).", "Our DFT code, HSE06 single point with band energies (12 atoms, 64 k-points, bands at 1 k-point): 16 min on 16 vCPUs (Intel Xeon).", "Our DFT code, r²SCAN single point with band energies (12 atoms, 147 k-points, bands at 4 k-points): 6 s on 4 vCPUs (AMD EPYC).", "Our DFT code, r²SCAN DFPT Γ-point phonons, permittivity and Born charges with their ground state (12 atoms, 100 k-points, further k-points of its own for the field's response): 27 s on 16 vCPUs (AMD EPYC).", "pydefect, finite-size charge corrections, 12 runs: 1 to 3 s each on 4 vCPUs, summing to 27 s.", "Its runs, timed or not, include those on the perfect crystal, and any on an element, but not those behind its hull of competing phases."]}}